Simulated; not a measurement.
{"formula": "CdF2", "space_group": "Fm-3m", "property": "sound speeds, the Debye temperature, and rough estimates of the thermal conductivity", "method": {"name": "Christoffel's equation for sound, starting from the crystal as relaxed in vdW-DF3-opt2", "program": "VASP 6.6.1", "run_in": "vdW-DF3-opt2", "by_quantity": ["Debye temperature, longitudinal speed of sound, transverse speed of sound: vdW-DF3-opt2, from the elastic constants"], "in_general": "The elastic constants, from strained cells in the ground state's own method, give the speeds and the Debye temperature. Cahill's model gives the conductivity of a glass, and Slack's formula a rough one for the crystal, with no scattering calculated and the anharmonicity guessed from Poisson's ratio. In our test on 51 measured crystals, with r²SCAN's elastic constants, Slack's was typically off by a factor of 2.6, either way. The ground state's own program gives the stresses. Our own scripts fit the elastic constants to them, and apply the published formulas."}, "structure": {"cell": {"a": 5.411}, "sites": [["Cd", "4a", 0, 0, 0], ["F", "8c", 0.25, 0.25, 0.25]], "relaxed_in": "vdW-DF3-opt2", "starting_structure": "a measured one from the Crystallography Open Database"}, "values": {"longitudinal_sound_speed_of_a_polycrystal_in_km/s": 4.81, "shear_sound_speed_of_a_polycrystal_in_km/s": 2.2, "Debye_mean_of_the_sound_speeds_in_km/s": 2.43, "highest_sound_speed_in_any_direction_in_km/s": 5.31, "lowest_sound_speed_in_any_direction_in_km/s": 1.8, "acoustic_impedance_of_a_polycrystal_in_MRayl": 30.3, "Debye_temperature_from_the_elastic_constants_in_K": 306, "least_lattice_thermal_conductivity_at_300_K_by_Cahill's_model_in_W/(m_K)": 0.83, "lattice_thermal_conductivity_at_300_K_by_Slack's_formula_in_W/(m_K)": 3.1}, "notes_on_the_results": {"notes": ["Sound, from the elastic constants by VASP's vdW-DF3-opt2: in a polycrystal 4.81 km/s lengthwise and 2.20 in shear, from a bulk modulus of 105 GPa, a shear modulus of 30.5 GPa and a density of 6.30 g/cm³. Its acoustic impedance is 30.3 MRayl.", "The three waves' speeds in km/s are 5.31, 1.80 and 1.80 along a. Over all directions they range from 1.80 to 5.31.", "Debye temperature: 306 K, from a mean speed of 2.43 km/s, which is over the single crystal's directions and weights the slowest waves most.", "Cahill's model gives 0.83 W/(m K) at 300 K for the conductivity that its lattice would have as a glass, which is roughly the least that it could have.", "Slack's formula gives 3.1 W/(m K) at 300 K, for 3 atoms in the primitive cell and a Grüneisen parameter of 2.29, which is only guessed from Poisson's ratio, 0.37. No scattering of phonons was calculated."]}, "run_times": {"this_calculation": ["The learned potential PET-OMat, finite-difference Hessian to precondition DFT's relaxation, 2 runs (3 atoms): 10 s each on 4 vCPUs (AMD EPYC).", "VASP, vdW-DF3-opt2 relaxation in a fixed cell for the elastic constants, 2 runs (3 atoms, 432 k-points, 2 steps): 31 to 36 s each on 16 vCPUs (AMD EPYC).", "Together these used 19 vCPU-minutes."]}}